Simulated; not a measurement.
{"formula": "BaCu5As3", "space_group": "Cmcm", "property": "plasma frequency and Fermi velocity", "method": {"name": "r²SCAN", "program": "The DFT code and BoltzTraP2 26.3.1", "known_error": "In our tests on 28 metals, its plasma frequencies missed the measured ones by 13% in the median and were mostly too high, most of all in the magnets Fe and FeSn, at 1.7 and 2.6 times the measured."}, "notes": ["BoltzTraP2 interpolated the bands from 816 irreducible k-points. The sums over the Fermi surface are at 300 K, without spin–orbit coupling. The plasma frequency is Drude's, unscreened. All electrons are taken to have one mean free path λ, which isn't calculated. Correlations that make electrons heavier are left out."], "values": {"plasma_frequency_eV": 3.39, "rms_fermi_velocity_1e5_m_per_s": 4.54, "resistivity_times_mean_free_path_1e-16_ohm_m2": 20.8, "lowest_plasma_frequency_eV": 2.2, "highest_plasma_frequency_eV": 4.3, "resistivity_times_mean_free_path_along_best_axis_1e-16_ohm_m2": 13.2, "resistivity_times_mean_free_path_along_worst_axis_1e-16_ohm_m2": 43.4}, "structure": {"cell": {"a": 4.006, "b": 12.549, "c": 12.32}, "sites": [["Ba", "4c", 0, 0.1686, 0.25], ["Cu", "4a", 0, 0, 0], ["Cu", "8f", 0, 0.1847, 0.5652], ["Cu", "8f", 0, 0.4488, 0.1463], ["As", "4c", 0, 0.8882, 0.25], ["As", "8f", 0, 0.3769, 0.5424]], "relaxed_in": "r²SCAN", "starting_structure": "a calculated one from the Alexandria database"}, "ground_state": {"method": "r²SCAN", "program": "dft", "energy_above_hull_meV_per_atom": 8, "magnetic_order": "none"}, "notes_on_the_results": {"notes": ["The plasma frequency is 4.30 eV along a, 3.34 along b and 2.20 along c, with a root mean square of 3.39. On their own k-mesh, these sums have 0.37 states per eV and atom at the Fermi level.", "The resistivity times λ is 13.2 × 10⁻¹⁶ Ω m² along a, 22.1 along b and 43.4 along c, with a harmonic mean of 20.8."]}, "run_times": {"this_property": ["r²SCAN single point with band energies, 8 runs (18 atoms, 180 k-points): from 24 s (bands at 408 k-points) to 96 s (bands at 320 k-points) on 16 vCPUs, summing to 7.4 min.", "BoltzTraP2, band interpolation and Boltzmann transport, 4 runs (18 atoms, 8 bands): from 3 s (66 irreducible k-points) to 5 s (816 irreducible k-points) on 4 vCPUs (Intel Xeon), summing to 14 s.", "Together these used 2.0 vCPU-hours."]}}